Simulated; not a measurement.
{"formula": "RbB5O6(OH)4·2H2O", "space_group": "Aea2", "property": "orbital make-up of the electronic states", "method": {"name": "r²SCAN+rVV10, with Löwdin's projections of the states", "program": "our DFT code", "known_error": "In our tests on 61 crystals, our DFT code and VASP agreed within 0.05 eV on a centre and 1 point on a share nine times in ten, but another choice of orbitals often changes a share by 10 to 60% of itself, and typically moves a centre by 0.1 eV, or by 0.3 for an early metal's d and 0.7 for a metal's p."}, "notes": ["Our DFT code projects the states on free atoms' orbitals, made orthogonal by Löwdin's method, and our own script averages over energy, so counts and shares are approximate.", "A shell's centre is the mean energy of the middle 80% of its filled states, over all its element's atoms, and its marks are the means around their 10% and 90% points. Its count includes its share of the bonds, so a formally empty shell has one too.", "What a shell has below the lowest energy that is counted, as in the 2s bands of N, O and F, is left out, so its count can be short.", "Energies are from the valence-band top, and states are counted down to −12 eV, or −17 for Rb 4p. A shell may have gaps between its marks, so its centre is a mean and needn't be a level. Weight in a distant band can pull a mark far out, and the centre too.", "The shares of the highest filled and the lowest empty state are means over any states that are degenerate with them. Those within 0.3 eV can differ, since a flatter band nearby can outweigh that state.", "These states are calculated without spin–orbit coupling, which would split Rb 4p.", "The remaining notes are on the crystal's structure and ground state.", "The gap in r²SCAN+rVV10 is typically 20 to 30% too narrow, by our tests."], "caution": "Some of these results are doubtful; see the notes after them.", "values": {"filled_shells": {"Rb 4p": {"electrons_per_atom": 6.0, "centre_eV": -7.37, "lower_mark_eV": -7.6, "upper_mark_eV": -6.9}, "H 1s": {"electrons_per_atom": 0.4, "centre_eV": -6.02, "lower_mark_eV": -7.6, "upper_mark_eV": -3.3}, "B 2p": {"electrons_per_atom": 1.1, "centre_eV": -4.45, "lower_mark_eV": -7.2, "upper_mark_eV": -2.0}, "O 2p": {"electrons_per_atom": 4.9, "centre_eV": -2.75, "lower_mark_eV": -7.0, "upper_mark_eV": -0.5}}, "shares_within_0.3_eV_of_the_valence_band_top_percent": {"O 2p": 98, "B 2p": 1, "the rest": 1}, "shares_within_0.3_eV_of_the_conduction_band_bottom_percent": {"H 1s": 15, "O 2p": 2, "B 2p": 2, "the rest": 81}, "shares_of_the_highest_filled_state_percent": {"O 2p": 98, "B 2p": 1, "the rest": 1}, "shares_of_the_lowest_empty_state_percent": {"H 1s": 14, "O 2p": 1, "B 2p": 1, "the rest": 84}}, "structure": {"cell": {"a": 11.217, "b": 10.896, "c": 9.091}, "sites": [["Rb", "4a", 0, 0, -0.0015], ["H", "8b", -0.0052, 0.2405, 0.2633], ["H", "8b", 0.016, 0.1454, 0.6573], ["H", "8b", 0.1689, 0.3282, 0.2289], ["H", "8b", 0.2566, 0.1843, 0.1458], ["B", "4a", 0, 0, 0.4051], ["B", "8b", 0.1866, 0.4048, 0.8112], ["B", "8b", 0.2014, 0.0543, 0.5013], ["O", "8b", 0.0233, 0.3241, 0.2464], ["O", "8b", 0.0657, 0.4134, 0.8104], ["O", "8b", 0.0813, 0.0707, 0.5002], ["O", "8b", 0.223, 0.1139, 0.0933], ["O", "8b", 0.2425, 0.3262, 0.7174], ["O", "8b", 0.2445, 0.4727, 0.4062]], "relaxed_in": "r²SCAN+rVV10", "starting_structure": "a measured one from the Crystallography Open Database"}, "ground_state": {"method": "r²SCAN+rVV10", "program": "our DFT code", "energy_above_hull_meV_per_atom": 6, "magnetic_order": "none"}, "notes_on_the_results": {"notes": ["The highest energy at which Rb 4p holds most of the states is −7.23 eV, with no empty range between that and the next filled states.", "The rest of the states lies in shells that aren't named, such as most elements' outer s, or in no orbital, as between the atoms. At the conduction-band bottom it is so large that the named shells are a poor description. Most metals' empty p shells aren't projected on, so their neighbours' counts and shares take in part of that weight."]}, "run_times": {"this_property": ["Our DFT code, r²SCAN+rVV10 single point with density of states (52 atoms, 48 k-points, 320-point k-mesh for the density of states): 98 s on 16 vCPUs (AMD EPYC)."]}}